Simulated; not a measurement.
{"material": "amorphous SiO₂/largely crystalline HfO₂ with an oxide layer of 75% Y and 25% W", "family": "dipole layers between amorphous silica and largely crystalline hafnia", "design": {"dopant": "Y", "codopant": "W", "share": 25}, "added_cations_1e14_per_cm2": {"W": 1.81, "Y": 5.44}, "method": "Learned potentials made this structure. NEP89 quenched the two films, and PET-MAD relaxed them, and then, with every mass set to 25 u, melted the middle of the stack at 5000 K, held it at 3200 K for 4.5 ps, cooled it to 1400 K in 9 ps and then to 100 K, and relaxed it. r²SCAN at 500 eV (PAW, Γ point, dipole correction) then relaxed it for up to 12 steps, towards 0.12 eV/Å. Atoms tagged 0 stayed where the potentials put them, and those tagged 2 moved as one body. The undoped stacks' and crystalline oxides' values were calculated beforehand in the DFT code, with the same PAW files. A threshold shift is the vacuum step of a blank, which is the same stack with a layer of HfO₂, less this stack's.", "check_against_measurements": "This method missed its check: for six elements, differences between mean shifts were 0.32 V off, where 0.25 was allowed and predicting no change gives 0.44. That supports a large change's direction, and not its size. The other quantities are unchecked. No measured shift was compared for W. Measured with Y alone, in other stacks: −0.14 V for 0.1 nm of its oxide, and −0.22 V for 0.7 nm (Zheng et al., IEEE Transactions on Electron Devices, 2022).", "limits": "There is no silicon channel, gate metal or fixed charge, and the layer was put at the interface by hand. The potentials have no explicit long-range electrostatics. PET-MAD's energies favour large dipoles more than r²SCAN's do, so it probably exaggerates differences between layers. The slab's free faces can set its gap. The melt's height is fixed by an assumed volume for each oxide, which the added thickness mostly repeats.", "note": "This is one small glass. Its step scatters from glass to glass by 0.6 to 1.2 V, depending on the layer, so only the mean of many is a prediction. A state's shares are as the DFT code divides it among the atoms, and another division would give other shares.", "zero_of_the_shifts": "The blank only adds HfO₂ to HfO₂, which should shift nothing, yet its vacuum step lies 0.26 ± 0.05 V from that of the stack with no layer, for an unknown cause. So the zero of these shifts is unsure by about that much, and those from the blank were mostly more negative than the measured ones.", "threshold_shift_of_all_cells_V": {"mean": -0.401, "standard_error": 0.072, "cells": 128, "mean_from_the_stack_with_no_layer": -0.137}, "r2SCAN": {"vacuum_step_hafnia_less_silica_eV": -1.415, "slab_gap_eV": 3.948, "highest_filled_state_shares": {"Si": 0.0, "O": 0.96, "Hf": 0.04, "Y": 0.0, "W": 0.0}, "lowest_empty_state_shares": {"Si": 0.0, "O": 0.39, "Hf": 0.03, "Y": 0.06, "W": 0.53}, "threshold_shift_V": 0.01, "largest_force_left_eV_per_angstrom": 0.098, "dopants": {"W": {"effective_coordination_number": 4.51, "oxygen_bond_angstrom": 1.849, "share_of_its_oxygens_on_Si": 0.0, "share_of_its_oxygens_on_Hf": 0.4}, "Y": {"effective_coordination_number": 5.36, "oxygen_bond_angstrom": 2.25, "share_of_its_oxygens_on_Si": 0.19, "share_of_its_oxygens_on_Hf": 0.58}}, "Si_O_Si_bridges": 46, "oxygens_on_one_Si": 4, "O_O_bonds": 0}, "structure_from_the_learned_potentials": {"cell_angstrom": [10.5, 10.5, 30.0], "elements": "Si O Si O O Si Si O Si O O O O Si O Si O O O O Si O Si O O Si Si Si O O O O Si O O Si O O O Si O O O Si O Si O O O O O O O Si Si O O O O O O O Si Si Si O Si O O Si O O O Hf O O O Hf Hf O Hf O O O O O O O O O O Hf O O O Hf O O O Hf O O O O O Hf O O O Hf O Hf O Hf Hf O Hf O O O O O Hf Hf O Hf Hf O O O Hf O Hf Hf O O Hf O O O Hf O Hf Hf O O Y O O O W O Y W O O O O O Y Y O O O Y Y O", "tags": "00001100011011111111101000011110101011010100110101001100111000000000110012211121221212212221111111212211222122122122121112221111221221122122211111111111111111111111111", "positions_angstrom": [[4.75, 7.036, 8.82], [2.42, 5.132, 6.074], [0.911, 1.338, 6.339], [9.968, 1.146, 5.57], [8.288, 0.157, 12.275], [7.414, 5.725, 9.474], [4.015, 5.354, 6.451], [6.361, 6.863, 9.03], [9.177, 10.267, 6.003], [10.449, 8.294, 10.207], [4.922, 1.49, 11.993], [8.077, 5.046, 8.172], [5.122, 7.45, 15.436], [3.887, 0.83, 10.941], [6.736, 4.553, 10.378], [0.382, 8.198, 11.797], [3.341, 4.324, 10.251], [7.384, 7.56, 12.572], [4.44, 0.869, 9.44], [2.26, 8.734, 9.381], [1.886, 4.722, 9.562], [4.184, 5.686, 8.06], [3.057, 8.436, 10.755], [8.884, 2.545, 8.284], [4.571, 6.675, 5.663], [6.017, 2.934, 6.426], [1.333, 4.062, 6.667], [8.213, 1.158, 10.992], [1.981, 7.855, 11.836], [8.261, 5.034, 12.509], [3.632, 9.802, 11.395], [9.097, 10.41, 7.643], [2.561, 3.344, 11.336], [2.568, 8.235, 5.682], [2.524, 1.727, 11.03], [8.727, 3.839, 7.311], [0.199, 9.582, 12.683], [6.966, 0.965, 9.978], [7.56, 3.459, 6.222], [8.495, 6.566, 12.012], [10.188, 4.301, 6.674], [8.129, 2.637, 11.591], [1.618, 2.688, 5.833], [0.97, 7.788, 9.035], [1.348, 6.218, 9.269], [9.426, 10.409, 13.411], [4.386, 8.223, 7.759], [10.156, 1.191, 14.049], [6.209, 0.022, 7.678], [9.564, 0.87, 10.109], [0.701, 8.116, 7.5], [10.209, 9.089, 5.482], [1.108, 3.988, 10.863], [4.785, 2.727, 13.058], [6.171, 10.5, 6.048], [0.667, 1.459, 7.938], [8.524, 6.456, 10.375], [5.985, 3.753, 12.758], [4.173, 7.353, 10.306], [5.818, 1.536, 5.587], [7.659, 10.104, 5.472], [1.819, 3.884, 8.189], [4.148, 8.184, 6.137], [5.887, 1.155, 8.788], [1.2, 8.951, 6.196], [4.926, 4.071, 6.034], [9.696, 1.158, 8.528], [5.078, 9.391, 5.547], [3.3, 3.437, 12.778], [7.271, 3.983, 11.811], [1.77, 10.483, 6.208], [5.759, 2.565, 7.997], [4.183, 4.205, 20.608], [4.328, 2.513, 24.103], [0.328, 9.516, 22.515], [9.133, 6.005, 18.684], [3.942, 2.543, 18.743], [5.514, 9.56, 20.483], [6.994, 7.763, 23.0], [7.818, 7.769, 16.994], [4.331, 6.011, 24.102], [3.185, 0.763, 24.525], [9.2, 2.68, 18.664], [5.627, 7.761, 24.473], [1.446, 5.985, 18.872], [0.33, 6.015, 22.515], [5.579, 9.515, 22.517], [9.445, 7.732, 20.561], [0.376, 4.262, 24.47], [8.104, 2.513, 22.712], [8.107, 6.013, 22.71], [2.818, 4.266, 19.04], [6.732, 7.773, 20.884], [1.297, 2.598, 18.636], [6.68, 2.477, 18.844], [5.283, 6.028, 20.504], [8.704, 0.694, 17.015], [1.405, 0.792, 20.82], [8.435, 4.263, 24.523], [0.06, 5.986, 20.369], [5.576, 2.514, 22.516], [3.187, 7.764, 24.524], [9.406, 4.294, 20.565], [1.466, 7.705, 20.882], [0.325, 2.512, 22.512], [9.58, 2.512, 24.099], [3.184, 4.264, 24.528], [10.285, 7.321, 16.564], [5.626, 4.262, 24.472], [9.583, 9.512, 24.103], [6.741, 0.81, 20.874], [9.58, 6.012, 24.1], [0.378, 0.764, 24.472], [7.891, 4.26, 19.079], [1.743, 4.263, 22.999], [2.857, 9.514, 22.713], [9.578, 9.322, 16.614], [5.579, 6.012, 22.515], [4.246, 0.59, 20.335], [9.453, 0.758, 20.346], [1.468, 4.206, 20.784], [8.437, 0.765, 24.527], [4.33, 9.513, 24.102], [6.993, 0.763, 23.001], [8.348, 6.21, 14.928], [0.13, 9.481, 20.375], [7.938, 7.79, 19.105], [9.332, 9.34, 18.681], [2.854, 2.514, 22.714], [2.858, 6.012, 22.713], [5.305, 2.442, 20.352], [5.627, 0.765, 24.474], [1.743, 0.762, 22.998], [2.649, 7.629, 19.139], [6.535, 6.151, 18.965], [8.105, 9.513, 22.719], [1.745, 7.763, 22.998], [4.192, 7.983, 20.43], [8.436, 7.76, 24.526], [0.378, 7.764, 24.471], [6.993, 4.263, 22.998], [6.691, 4.285, 20.795], [8.018, 0.827, 18.912], [0.078, 2.562, 20.335], [1.551, 9.328, 18.905], [5.967, 9.863, 15.525], [7.097, 8.048, 14.6], [3.694, 4.518, 17.031], [4.825, 2.186, 14.537], [7.477, 4.87, 17.085], [4.399, 9.21, 16.014], [3.26, 9.4, 14.668], [10.407, 2.244, 16.659], [9.069, 5.921, 16.506], [3.847, 0.215, 17.019], [10.088, 4.451, 16.36], [1.938, 2.166, 15.752], [8.865, 9.45, 14.623], [9.996, 7.042, 12.463], [3.951, 2.486, 16.399], [5.232, 6.049, 17.104], [6.754, 9.578, 18.899], [3.926, 8.138, 17.542], [3.951, 6.001, 18.976], [1.701, 0.492, 14.479], [2.613, 0.755, 18.913], [0.699, 10.336, 16.273]]}, "structure_after_r2SCAN": {"cell_angstrom": [10.5, 10.5, 30.0], "elements": "Si O Si O O Si Si O Si O O O O Si O Si O O O O Si O Si O O Si Si Si O O O O Si O O Si O O O Si O O O Si O Si O O O O O O O Si Si O O O O O O O Si Si Si O Si O O Si O O O Hf O O O Hf Hf O Hf O O O O O O O O O O Hf O O O Hf O O O Hf O O O O O Hf O O O Hf O Hf O Hf Hf O Hf O O O O O Hf Hf O Hf Hf O O O Hf O Hf Hf O O Hf O O O Hf O Hf Hf O O Y O O O W O Y W O O O O O Y Y O O O Y Y O", "tags": "00001100011011111111101000011110101011010100110101001100111000000000110012211121221212212221111111212211222122122122121112221111221221122122211111111111111111111111111", "positions_angstrom": [[4.75, 7.036, 8.82], [2.42, 5.132, 6.074], [0.911, 1.338, 6.339], [9.968, 1.146, 5.57], [8.212, 0.057, 12.234], [7.414, 5.718, 9.466], [4.015, 5.354, 6.451], [6.361, 6.863, 9.03], [9.177, 10.267, 6.003], [10.444, 8.294, 10.207], [4.923, 1.516, 12.014], [8.077, 5.046, 8.172], [4.855, 7.077, 15.312], [3.894, 0.851, 10.961], [6.754, 4.539, 10.375], [0.364, 8.166, 11.793], [3.351, 4.326, 10.233], [7.362, 7.429, 12.507], [4.445, 0.88, 9.457], [2.248, 8.755, 9.381], [1.891, 4.722, 9.561], [4.184, 5.686, 8.06], [3.052, 8.456, 10.751], [8.884, 2.545, 8.284], [4.571, 6.675, 5.663], [6.017, 2.934, 6.426], [1.333, 4.062, 6.667], [8.202, 1.099, 10.981], [1.968, 7.878, 11.826], [8.36, 4.947, 12.437], [3.641, 9.813, 11.398], [9.097, 10.41, 7.643], [2.575, 3.365, 11.338], [2.568, 8.235, 5.682], [2.536, 1.75, 11.042], [8.727, 3.839, 7.311], [0.094, 9.505, 12.74], [6.967, 0.94, 9.961], [7.56, 3.459, 6.222], [8.529, 6.49, 11.971], [10.188, 4.301, 6.674], [8.106, 2.563, 11.607], [1.618, 2.688, 5.833], [0.97, 7.788, 9.035], [1.368, 6.226, 9.27], [9.231, 10.219, 13.444], [4.386, 8.223, 7.759], [9.896, 0.948, 14.243], [6.209, 0.022, 7.678], [9.564, 0.854, 10.109], [0.701, 8.116, 7.5], [10.209, 9.089, 5.482], [1.12, 4.003, 10.868], [4.797, 2.77, 13.065], [6.171, 10.5, 6.048], [0.667, 1.459, 7.938], [8.558, 6.434, 10.338], [6.01, 3.783, 12.753], [4.161, 7.363, 10.302], [5.818, 1.536, 5.587], [7.659, 10.104, 5.472], [1.819, 3.884, 8.189], [4.148, 8.184, 6.137], [5.887, 1.155, 8.788], [1.2, 8.951, 6.196], [4.926, 4.071, 6.034], [9.696, 1.158, 8.528], [5.078, 9.391, 5.547], [3.332, 3.5, 12.763], [7.295, 3.94, 11.793], [1.77, 10.483, 6.208], [5.759, 2.565, 7.997], [3.827, 3.831, 20.476], [3.957, 2.164, 23.988], [-0.044, 9.168, 22.4], [8.793, 5.681, 18.589], [3.563, 2.174, 18.602], [5.144, 9.208, 20.362], [6.623, 7.414, 22.885], [7.523, 7.484, 16.892], [3.959, 5.662, 23.987], [2.814, 0.414, 24.41], [8.825, 2.334, 18.548], [5.256, 7.412, 24.357], [1.096, 5.632, 18.76], [-0.041, 5.666, 22.399], [5.207, 9.166, 22.401], [9.095, 7.389, 20.475], [0.004, 3.914, 24.354], [7.733, 2.164, 22.596], [7.735, 5.664, 22.594], [2.459, 3.91, 18.924], [6.38, 7.427, 20.776], [0.92, 2.277, 18.52], [6.299, 2.138, 18.727], [4.932, 5.669, 20.385], [8.32, 0.342, 16.921], [1.049, 0.45, 20.673], [8.063, 3.914, 24.407], [-0.288, 5.64, 20.258], [5.204, 2.165, 22.401], [2.815, 7.415, 24.409], [9.048, 3.95, 20.447], [1.121, 7.34, 20.771], [-0.046, 2.163, 22.397], [9.208, 2.163, 23.984], [2.812, 3.915, 24.412], [9.982, 7.025, 16.478], [5.254, 3.913, 24.357], [9.211, 9.163, 23.988], [6.356, 0.462, 20.758], [9.208, 5.663, 23.984], [0.007, 0.415, 24.356], [7.541, 3.917, 18.971], [1.372, 3.914, 22.884], [2.485, 9.165, 22.597], [9.252, 9.009, 16.587], [5.207, 5.664, 22.4], [3.869, 0.199, 20.094], [9.085, 0.424, 20.25], [1.113, 3.864, 20.678], [8.065, 0.416, 24.412], [3.959, 9.164, 23.986], [6.622, 0.414, 22.886], [8.042, 5.909, 14.839], [-0.208, 9.148, 20.278], [7.593, 7.452, 19.028], [8.982, 9.015, 18.62], [2.482, 2.165, 22.599], [2.486, 5.663, 22.597], [4.916, 2.058, 20.216], [5.255, 0.416, 24.359], [1.371, 0.413, 22.882], [2.303, 7.269, 19.036], [6.185, 5.832, 18.848], [7.734, 9.164, 22.603], [1.374, 7.414, 22.883], [3.844, 7.624, 20.317], [8.065, 7.411, 24.411], [0.006, 7.415, 24.355], [6.621, 3.914, 22.883], [6.336, 3.954, 20.674], [7.653, 0.492, 18.811], [-0.277, 2.214, 20.213], [1.207, 8.953, 18.818], [5.583, 9.53, 15.327], [6.83, 7.765, 14.512], [3.377, 4.17, 16.942], [4.843, 2.273, 14.557], [7.161, 4.566, 16.984], [4.052, 8.792, 15.843], [2.874, 8.87, 14.518], [10.032, 1.938, 16.488], [8.754, 5.63, 16.422], [3.405, -0.145, 16.716], [9.774, 4.168, 16.266], [1.67, 1.88, 15.696], [8.639, 9.167, 14.556], [10.013, 6.98, 12.446], [3.705, 2.178, 16.296], [4.899, 5.686, 16.984], [6.399, 9.226, 18.789], [3.592, 7.79, 17.412], [3.597, 5.646, 18.869], [1.451, 0.079, 14.64], [2.191, 0.403, 18.658], [0.397, 10.075, 16.432]]}, "run_times": ["melt and quench of 2 cells with the learned potential PET-MAD, 64 runs (167 atoms): 2,083 to 6,681 s each on 4 vCPUs (AMD EPYC, Intel Xeon).", "r²SCAN relaxation, 128 runs (167 atoms): 107 to 625 s each on 16 vCPUs (AMD EPYC, Intel Xeon).", "HSE06 single point, 4 runs (167 atoms): 434 to 575 s each on 16 vCPUs (AMD EPYC)."]}